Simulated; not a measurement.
{"formula": "Sc3RhS6", "space_group": "R-3", "property": "effective masses", "method": {"name": "r²SCAN without spin–orbit coupling or phonons, as the bare bands' conductivity masses, averaged over each edge's carriers at 300 K", "program": "The DFT code and BoltzTraP2 26.3.1", "known_error": "We have no test on the edges of a gap that may lie between d levels, whose masses depend strongly on the functional."}, "notes": ["A carrier's mass is the harmonic mean over directions.", "The distance to the next band is the least at one k-point, among the states within 0.1 eV of the edge.", "Coordinates of k are in the reciprocal axes of the conventional cell."], "structure": {"cell": {"a": 6.384, "c": 16.825}, "sites": [["Sc", "3a", 0, 0, 0], ["Sc", "6c", 0, 0, 0.3183], ["Rh", "3b", 0, 0, 0.5], ["S", "18f", 0.0146, 0.3164, 0.582]], "relaxed_in": "r²SCAN", "starting_structure": "a calculated one from the Alexandria database"}, "values": {"electron_mass_mₑ": 1.1, "electron_masses_by_direction_mₑ": {"in the ab plane": 1.0, "along c": 1.2}, "electron_density_of_states_mass_mₑ": 2.5, "effective_density_of_conduction_states_at_300_K_per_cm3": 9.6e+19, "conduction_bottom_at": "zone-boundary point k = (0, 0.5, 1)", "distance_to_the_next_conduction_band_eV": 0.26, "hole_mass_mₑ": 1.1, "hole_masses_by_direction_mₑ": {"in the ab plane": 1.1, "along c": 0.93}, "hole_density_of_states_mass_mₑ": 1.7, "effective_density_of_valence_states_at_300_K_per_cm3": 5.6e+19, "valence_top_at": "Γ", "distance_to_the_next_valence_band_eV": 0.26}, "ground_state": {"method": "r²SCAN", "program": "dft", "energy_above_hull_meV_per_atom": 94, "magnetic_order": "none"}, "notes_on_the_results": {"notes": ["The remaining notes are on the crystal's structure and ground state.", "At its size, the gap in r²SCAN is typically 20 to 40% too narrow, by our tests, and can be under half the real one."]}, "run_times": {"this_property": ["r²SCAN single point with band energies (10 atoms, 5×5×5 k-mesh, bands at 56 k-points): 14 s on 4 vCPUs (AMD EPYC).", "r²SCAN single point with band energies, 4 runs (10 atoms, 5×5×5 k-mesh): from 10 s to 11 s (both of those: bands at 320 k-points) on 16 vCPUs (AMD EPYC), summing to 43 s.", "BoltzTraP2, band interpolation and Boltzmann transport (10 atoms, 5 bands, 587 irreducible k-points): 7 s on 4 vCPUs (AMD EPYC).", "Together these used 13 vCPU-minutes."]}}